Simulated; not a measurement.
{"formula": "CsKPdBr4", "space_group": "Pmmm", "property": "electric field gradients and quadrupole couplings", "method": {"name": "r²SCAN+rVV10", "program": "dft", "known_error": "In our tests on 74 crystals, 83 quadrupole couplings of various elements lay typically 10% from the measured ones, and within 25% four times in five, though small ones can be far off."}, "notes": ["The gradients are for atoms at rest. Vzz is the tensor's principal value of largest size. A coupling is the size of eQVzz/h, for the isotope's tabulated quadrupole moment Q (Stone, IAEA, INDC(NDS)-0833, 2021).", "The remaining notes are on the crystal's structure and ground state.", "In our tests on compounds of Rh, Ir, Pd, Pt or Au with oxygen or a halogen, the gap in r²SCAN+rVV10 was typically 30 to 50% narrower than HSE06's, which may itself be too wide."], "values": {"sites": {"Cs": {"Vzz_1e21_V_per_m2": -3.25, "asymmetry": 0.78, "isotope": "133Cs", "quadrupole_coupling_size_MHz": 0.27, "highest_NQR_line_MHz": 0.054}, "K": {"Vzz_1e21_V_per_m2": -0.64, "asymmetry": 0.61, "isotope": "39K", "quadrupole_coupling_size_MHz": 0.935, "highest_NQR_line_MHz": 0.495}, "Pd": {"Vzz_1e21_V_per_m2": null}, "Br": {"Vzz_1e21_V_per_m2": 36.8, "asymmetry": 0.14, "Vzz_axis": "towards a neighbouring Pd", "isotope": "79Br", "quadrupole_coupling_size_MHz": 275, "highest_NQR_line_MHz": 138}}}, "structure": {"cell": {"a": 4.421, "b": 7.337, "c": 7.926}, "sites": [["Cs", "1a", 0, 0, 0], ["K", "1g", 0, 0.5, 0.5], ["Pd", "1d", 0.5, 0, 0.5], ["Br", "4v", 0.5, 0.2399, 0.2835]], "relaxed_in": "r²SCAN+rVV10", "starting_structure": "a calculated one from the Open Quantum Materials Database"}, "ground_state": {"method": "r²SCAN+rVV10", "program": "dft", "energy_above_hull_meV_per_atom": 26, "magnetic_order": "none"}, "notes_on_the_results": {"notes": ["In 10²¹ V/m², Vzz comes out as −18.7 (asymmetry 0.01) at Pd. That isn't given as a value, since it's what is left of large parts that cancel, on which our codes have disagreed.", "Among the atoms of Br, Vzz lies along 2 different directions.", "By Löwdin's projections, Br's p orbital along the axis of Vzz holds 1.60 electrons, and the two across it 1.91 each on average. These counts move charge from anions to cations, so they compare only between sites with like neighbours, and to about 0.03 electron. In our tests such counts followed large changes of a gradient, but not always those of about 10%."]}, "run_times": {"this_property": ["r²SCAN+rVV10 single point with electric field gradients (7 atoms, 160 k-points): 28 s on 4 vCPUs (Intel Xeon).", "r²SCAN+rVV10 single point (7 atoms, 160 k-points): 35 s on 4 vCPUs (Intel Xeon).", "Together these used 4.2 vCPU-minutes."]}}